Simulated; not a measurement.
{"material": "amorphous Fe₅₉B₃₅Ga₆", "nominal_atomic_percent": {"B": 35.0, "Fe": 59.0, "Ga": 6.0}, "how_its_cells_were_made": "The learned potential PET-OMat-S 1.0 cooled 4 melts of about 100 atoms (starting temperature 2300 to 2400 K) at 63 to 67 K/ps, with its pressure corrected to DFT's, to 45% of their starting temperature, and then to 300 K in a few ps. VASP, in r²SCAN at one k-point, with collinear spin from a ferromagnetic start, then relaxed each glass's atoms and volume at 0 K. So fast a quench leaves more disorder than a real glass has, and the composition may really crystallise or unmix.", "cell": "Number 3 of 4. One cell's values scatter about the glass's.", "atoms_in_the_cell": {"B": 34, "Fe": 58, "Ga": 6}, "structure": {"method": "A learned potential's quench, relaxed in r²SCAN by VASP.", "cubic_cell_side_angstrom": 9.85, "positions_angstrom": {"B": [[8.26, 2.72, 2.83], [6.73, 7.21, 1.13], [7.48, 4.35, 3.23], [6.32, 7.19, 9.18], [1.27, 7.78, 6.46], [2.06, 7.76, 9.75], [2.86, 2.89, 6.26], [8.86, 5.06, 7.21], [3.63, 0.23, 4.38], [9.19, 8.51, 8.14], [8.08, 9.59, 6.19], [0.4, 8.07, 9.54], [5.52, 5.74, 6.1], [6.74, 8.64, 5.81], [0.62, 6.24, 2.64], [4.27, 4.39, 3.52], [3.91, 9.18, 7.61], [6.41, 6.92, 5.15], [0.49, 5.69, 4.34], [5.92, 2.16, 5.08], [8.93, 1.26, 5.69], [9.79, 6.86, 5.65], [5.1, 8.27, 8.57], [9.43, 9.26, 3.53], [5.81, 4.47, 2.55], [4.35, 5.74, 2.3], [0.76, 4.69, 6.93], [3.32, 8.51, 3.6], [9.77, 0.3, 2.07], [9.18, 4.33, 0.7], [1.41, 2.98, 7.21], [3.86, 6.18, 6.51], [5.22, 0.87, 3.97], [5.98, 0.14, 2.53]], "Fe": [[9.22, 3.06, 6.83], [5.76, 5.53, 0.74], [0.63, 6.07, 0.51], [0.31, 6.58, 7.89], [1.57, 9.76, 0.8], [1.17, 3.74, 5.07], [9.12, 9.82, 0.02], [1.01, 1.78, 8.92], [1.93, 6.02, 5.86], [1.46, 9.17, 8.03], [7.8, 5.15, 9.09], [1.3, 7.63, 4.1], [4.86, 7.85, 1.96], [9.28, 0.64, 7.57], [4.06, 6.62, 4.3], [3.74, 4.5, 5.49], [1.48, 1.33, 5.66], [4.18, 3.6, 1.59], [5.17, 7.74, 6.62], [8.37, 5.98, 1.86], [5.06, 0.36, 6.04], [7.77, 6.87, 7.05], [3.92, 0.35, 2.28], [5.42, 8.64, 4.14], [1.69, 0.04, 3.38], [6.43, 6.38, 3.15], [9.69, 1.6, 3.81], [7.96, 2.93, 4.81], [2.47, 7.52, 1.98], [7.36, 0.49, 4.33], [7.07, 1.62, 6.81], [8.09, 2.25, 9.06], [8.3, 5.4, 4.91], [0.07, 8.06, 1.88], [2.33, 5.11, 3.2], [2.96, 8.72, 5.74], [9.7, 4.22, 2.88], [6.2, 9.15, 0.38], [6.94, 4.25, 6.93], [2.72, 4.63, 7.74], [7.09, 9.11, 7.98], [6.13, 2.45, 3.03], [8.3, 7.46, 9.68], [3.8, 2.39, 4.35], [5.41, 1.63, 0.87], [4.9, 2.87, 6.81], [5.93, 4.32, 4.69], [2.99, 7.3, 7.91], [0.16, 9.23, 5.54], [7.31, 3.62, 1.22], [8.21, 7.84, 4.54], [3.67, 9.17, 9.73], [7.6, 8.58, 2.34], [9.69, 2.28, 1.24], [5.16, 5.68, 8.18], [5.28, 0.9, 8.44], [0.25, 4.09, 8.8], [3.0, 1.26, 7.51]], "Ga": [[3.4, 5.99, 0.16], [3.2, 1.75, 0.12], [1.85, 3.88, 0.7], [7.63, 1.09, 1.47], [1.93, 2.48, 2.83], [5.69, 3.43, 9.07]]}}, "density": {"method": "The volume that VASP's r²SCAN gave after the learned potential's quench.", "known_error": "Against 31 measured amorphous metals it was 3% high on average, and its root-mean-square error in a change was 9%.", "g_per_cm3": 6.99}}